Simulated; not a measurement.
{"formula": "Be2SiO4", "space_group": "R-3", "property": "relaxed structure and ground state", "method": {"name": "r²SCANh", "program": "dft", "in_general": "The crystal is relaxed with density functional theory in a plane-wave PAW code, using r²SCANh, a hybrid of r²SCAN with a tenth of exact exchange, with spin. DFT starts from a learned potential's guess (PET-MAD or PET-OMat) where that lies near the starting structure, and from the starting structure too where the guess goes far. A few collinear magnetic orders are tried wherever a moment survives, and the relaxation keeps the starting symmetry unless such an order lowers it. All this is at 0 K, for perfectly ordered crystals, without zero-point energy, spin–orbit coupling, a Hubbard U or long-range dispersion forces. Here r²SCAN relaxes each crystal first and searches its magnetic orders. r²SCANh then relaxes it again on a coarser k-mesh, and its energy is corrected to the usual mesh by the change that r²SCAN shows between the two. That leaves an error of about 2 meV per atom in an insulator, and up to 20 in a metal. Where both functionals give a crystal no moments and a gap of over 0.15 eV, and r²SCAN shows that the coarser mesh displaces its structure, that is corrected in the same way."}, "structure": {"cell": {"a": 12.437, "c": 8.223}, "sites": [["Be", "18f", 0.0155, 0.2099, 0.4156], ["Be", "18f", 0.0174, 0.2116, 0.0844], ["Si", "18f", 0.0158, 0.2115, 0.7499], ["O", "18f", 0, 0.6671, 0.5834], ["O", "18f", 0.0866, 0.2089, 0.5848], ["O", "18f", 0.088, 0.2095, 0.2498], ["O", "18f", 0.0876, 0.2099, 0.9152]], "relaxed_in": "r²SCANh", "starting_structure": "a measured one from the Crystallography Open Database", "before_relaxation": {"space_group": "R-3", "cell": {"a": 12.472, "c": 8.251}, "sites": [["Be", "18f", 0.0159, 0.2102, 0.4156], ["Be", "18f", 0.0178, 0.2119, 0.0846], ["Si", "18f", 0.016, 0.2116, 0.7499], ["O", "18f", 0.0001, 0.6672, 0.5834], ["O", "18f", 0.0866, 0.2089, 0.5849], ["O", "18f", 0.0885, 0.2097, 0.2497], ["O", "18f", 0.0878, 0.2101, 0.915]]}}, "values": {"volume_Å3_per_atom": 8.74, "density_g_per_cm3": 2.99, "formation_energy_eV_per_atom": -3.039, "band_gap_eV": 7.68, "least_direct_gap_eV": 7.73, "magnetic_order": "none"}, "measured": ["Measured at an unlisted temperature: a = 12.472 Å and c = 8.251 Å (Downs and Gibbs, American Mineralogist 72, 769, 1987; COD 9001088). The relaxed volume is 0.9% smaller. In the measured cell, the relaxed fractional coordinates put every atom within 0.01 Å of its measured place."], "notes_on_the_results": {"notes": ["Relaxed Be₂SiO₄: space group R-3, 42 atoms in the primitive cell, 8.74 Å³ per atom, 2.99 g/cm³", "Neighbours: Be1 and Be2 have 4 O at 1.63 to 1.65 Å [BeO₄ tetrahedron, angles 108 to 114°]. Si has 4 O at 1.63 Å [SiO₄ tetrahedron]. O1, O2, O3 and O4 have 1 Si at 1.63 Å and 2 Be at 1.63 to 1.65 Å. The shortest Be–Be distance is 2.72 Å, Be–Si 2.75 Å and Si–Si 3.71 Å.", "Formation energy: −3.039 eV per atom, from hcp Be (space group P6_3/mmc), Si (space group Fd-3m) and O₂ molecules.", "Magnetism: no moments.", "r²SCAN had relaxed the crystal to 8.80 Å³ per atom.", "Band gap (r²SCANh): 7.68 eV, indirect, from a point near k = (0, 0, 0.39) to Γ. At their nearest, the two edges' k-points lie 0.30 Å⁻¹ apart. The least direct gap is 7.73 eV, at Γ. On this structure r²SCAN's gap is 6.75 eV, and its least direct gap is 6.79 eV. Here k is in the reciprocal axes of the conventional cell."]}, "run_times": {"this_calculation": ["The learned potential PET-MAD, first guess at the structure, which DFT may not use (42 atoms): 22 s on 4 vCPUs (AMD EPYC).", "r²SCAN single point, 3 runs (42 atoms): from 6 s to 7 s (both of those: 5×5×5 k-mesh) on 16 vCPUs (AMD EPYC), summing to 20 s.", "r²SCAN single point (42 atoms, 2×2×2 k-mesh): 4 s on 4 vCPUs (AMD EPYC).", "r²SCAN relaxation (42 atoms, 3×3×3 k-mesh, 4 steps): 7 s on 16 vCPUs (Intel Xeon).", "r²SCANh relaxation (42 atoms, 2×2×2 k-mesh, 5 steps): 20 s on 16 vCPUs (AMD EPYC).", "r²SCAN single point with band energies, 3 runs (42 atoms, 3×3×3 k-mesh): from 4 s (bands at 7 k-points) to 11 s (bands at 51 k-points) on 16 vCPUs, summing to 20 s.", "r²SCANh single point with band energies (42 atoms, 3×3×3 k-mesh, bands at 1 k-point): 40 s on 16 vCPUs (Intel Xeon).", "Together these used 30 vCPU-minutes."]}}